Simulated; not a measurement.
{"formula": "C6H12N2S4", "space_group": "C2/m", "property": "electric field gradients and quadrupole couplings", "method": {"name": "r²SCAN+rVV10", "program": "dft", "known_error": "In our tests on 74 crystals, 83 quadrupole couplings of various elements lay typically 10% from the measured ones, and within 25% four times in five, though small ones can be far off."}, "notes": ["The gradients are for atoms at rest. Vzz is the tensor's principal value of largest size. A coupling is the size of eQVzz/h, for the isotope's tabulated quadrupole moment Q (Stone, IAEA, INDC(NDS)-0833, 2021). A site's number counts its element's sites in the structure's order.", "Our tests had no ²H, and no ¹⁴N in a molecule. Where water or a CH₃, NH₃ or NH₄ group turns, a measured coupling is an average, and can be far smaller.", "The remaining notes are on the crystal's structure and ground state.", "In a crystal of molecules, the gap in r²SCAN+rVV10 was typically 35 to 45% narrower than by G₀W₀ in our tests."], "caution": "Some of these results are doubtful; see the notes after them.", "structure": {"cell": {"a": 10.431, "b": 6.857, "c": 8.105, "beta": 116.65}, "sites": [["C", "4i", 0.1355, 0, 0.4192], ["C", "4i", 0.2587, 0, 0.922], ["C", "4i", 0.3456, 0, 0.3021], ["H", "4i", 0.0195, 0, 0.3687], ["H", "4i", 0.3008, 0, 0.8209], ["H", "8j", 0.1808, 0.131, 0.5005], ["H", "8j", 0.1939, 0.1304, 0.9036], ["N", "4i", 0.4276, 0, 0.4781], ["S", "4i", 0.1597, 0, 0.2131], ["S", "4i", 0.4171, 0, 0.142]], "relaxed_in": "r²SCAN+rVV10", "starting_structure": "a measured one from the Crystallography Open Database"}, "values": {"sites": {"C1": {"Vzz_1e21_V_per_m2": 2.81, "asymmetry": 0.12}, "C2": {"Vzz_1e21_V_per_m2": 2.78, "asymmetry": 0.01}, "C3": {"Vzz_1e21_V_per_m2": -1.71, "asymmetry": 0.26}, "H1": {"Vzz_1e21_V_per_m2": 2.83, "asymmetry": 0.06, "isotope": "2H", "quadrupole_coupling_size_MHz": 0.196, "highest_NQR_line_MHz": 0.15}, "H2": {"Vzz_1e21_V_per_m2": 2.78, "asymmetry": 0.06, "isotope": "2H", "quadrupole_coupling_size_MHz": 0.192, "highest_NQR_line_MHz": 0.147}, "H3": {"Vzz_1e21_V_per_m2": 2.81, "asymmetry": 0.05, "isotope": "2H", "quadrupole_coupling_size_MHz": 0.194, "highest_NQR_line_MHz": 0.148}, "H4": {"Vzz_1e21_V_per_m2": 2.74, "asymmetry": 0.05, "isotope": "2H", "quadrupole_coupling_size_MHz": 0.189, "highest_NQR_line_MHz": 0.144}, "N": {"Vzz_1e21_V_per_m2": -7.43, "asymmetry": 0.91, "Vzz_axis": "at 44° to its shortest bond (to C)", "isotope": "14N", "quadrupole_coupling_size_MHz": 3.67, "highest_NQR_line_MHz": 3.59}, "S1": {"Vzz_1e21_V_per_m2": -21.6, "asymmetry": 0.95, "isotope": "33S", "quadrupole_coupling_size_MHz": 36.3, "highest_NQR_line_MHz": 20.7}, "S2": {"Vzz_1e21_V_per_m2": -22.3, "asymmetry": 0.8, "isotope": "33S", "quadrupole_coupling_size_MHz": 37.4, "highest_NQR_line_MHz": 20.6}}}, "ground_state": {"method": "r²SCAN+rVV10", "program": "dft", "energy_above_hull_meV_per_atom": 213, "magnetic_order": "none"}, "notes_on_the_results": {"notes": ["By Löwdin's projections, N's p orbital along the axis of Vzz holds 1.52 electrons, and the two across it 1.15 each on average. These counts move charge from anions to cations, so they compare only between sites with like neighbours, and to about 0.03 electron. In our tests such counts followed large changes of a gradient, but not always those of about 10%.", "Where the asymmetry is near 1, Vzz's sign and axis say little.", "The remaining notes are on the crystal's structure and ground state.", "Its volume ends 8% smaller than in the measured structure from which it began. The calculation leaves out thermal and zero-point expansion."]}, "run_times": {"this_property": ["r²SCAN+rVV10 single point with electric field gradients (24 atoms, 144 k-points): 9 s on 16 vCPUs (AMD EPYC).", "r²SCAN+rVV10 single point (24 atoms, 144 k-points): 10 s on 16 vCPUs (AMD EPYC).", "Together these used 5.1 vCPU-minutes."]}}